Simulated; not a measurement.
{"formula": "ScRuCuGa", "space_group": "F-43m", "property": "plasma frequency and Fermi velocity", "method": {"name": "r²SCAN", "program": "The DFT code and BoltzTraP2 26.3.1", "known_error": "In our tests on 28 metals, its plasma frequencies missed the measured ones by 13% in the median and were mostly too high, most of all in the magnets Fe and FeSn, at 1.7 and 2.6 times the measured."}, "notes": ["BoltzTraP2 interpolated the bands from 120 irreducible k-points. The sums over the Fermi surface are at 300 K, without spin–orbit coupling. The plasma frequency is Drude's, unscreened. All electrons are taken to have one mean free path λ, which isn't calculated. Correlations that make electrons heavier are left out."], "structure": {"cell": {"a": 6.172}, "sites": [["Sc", "4a", 0, 0, 0], ["Ru", "4c", 0.25, 0.25, 0.25], ["Cu", "4d", 0.75, 0.75, 0.75], ["Ga", "4b", 0.5, 0.5, 0.5]], "relaxed_in": "r²SCAN", "starting_structure": "a calculated one from the Open Quantum Materials Database"}, "values": {"plasma_frequency_eV": 5.47, "rms_fermi_velocity_1e5_m_per_s": 5.7, "resistivity_times_mean_free_path_1e-16_ohm_m2": 9.48}, "ground_state": {"method": "r²SCAN", "program": "dft", "energy_above_hull_meV_per_atom": 109, "magnetic_order": "none"}, "notes_on_the_results": {"notes": ["On their own k-mesh, these sums have 0.52 states per eV and atom at the Fermi level."]}, "run_times": {"this_property": ["r²SCAN single point with band energies, 3 runs (4 atoms, 9×9×9 k-mesh): from 10 s (bands at 56 k-points) to 21 s (bands at 320 k-points) on 4 vCPUs (Intel Xeon), summing to 43 s.", "BoltzTraP2, band interpolation and Boltzmann transport, 2 runs (4 atoms, 3 bands): 7 s (56 irreducible k-points) and 9 s (120 irreducible k-points) on 4 vCPUs (AMD EPYC).", "Together these used 3.9 vCPU-minutes."]}}